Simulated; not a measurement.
{"formula": "Y2NiPd", "space_group": "P2_1/m", "property": "plasma frequency and Fermi velocity", "method": {"name": "r²SCAN", "program": "The DFT code and BoltzTraP2 26.3.1", "known_error": "In our tests on 28 metals, its plasma frequencies missed the measured ones by 13% in the median and were mostly too high, most of all in the magnets Fe and FeSn, at 1.7 and 2.6 times the measured."}, "notes": ["BoltzTraP2 interpolated the bands from 6816 irreducible k-points. The sums over the Fermi surface are at 300 K, without spin–orbit coupling. The plasma frequency is Drude's, unscreened. All electrons are taken to have one mean free path λ, which isn't calculated. Correlations that make electrons heavier are left out."], "caution": "The crystal's structure or ground state is in some doubt; see the notes after the results.", "values": {"plasma_frequency_eV": 4.29, "rms_fermi_velocity_1e5_m_per_s": 4.69, "resistivity_times_mean_free_path_1e-16_ohm_m2": 13.1, "lowest_plasma_frequency_eV": 3.29, "highest_plasma_frequency_eV": 5.14, "resistivity_times_mean_free_path_along_best_axis_1e-16_ohm_m2": 9.3, "resistivity_times_mean_free_path_along_worst_axis_1e-16_ohm_m2": 22.3}, "structure": {"cell": {"a": 5.515, "b": 4.358, "c": 7.521, "beta": 110.16}, "sites": [["Y", "2e", 0.2181, 0.25, 0.434], ["Y", "2e", 0.2266, 0.25, 0.927], ["Ni", "2e", 0.6543, 0.25, 0.2898], ["Pd", "2e", 0.6602, 0.25, 0.7885]], "relaxed_in": "r²SCAN", "starting_structure": "a calculated one from the Alexandria database"}, "ground_state": {"method": "r²SCAN", "program": "dft", "energy_above_hull_meV_per_atom": 21, "magnetic_order": "none"}, "notes_on_the_results": {"notes": ["The plasma frequency is 5.14 eV along b, 4.24 along c and 3.29 normal to the bc plane, with a root mean square of 4.29. On their own k-mesh, these sums have 0.68 states per eV and atom at the Fermi level.", "The resistivity times λ is 9.30 × 10⁻¹⁶ Ω m² along b, 13.1 along c and 22.3 normal to the bc plane, with a harmonic mean of 13.1.", "The remaining notes are on the crystal's structure and ground state.", "Another structure of this formula, one from OQMD in space group P2_1/m too but with its atoms arranged differently, lies 9 meV per atom below the crystal."]}, "run_times": {"this_property": ["r²SCAN single point with band energies, 14 runs (8 atoms, 270 k-points): from 14 s (bands at 320 k-points) to 49 s (bands at 1,364 k-points) on 16 vCPUs, summing to 6.7 min.", "BoltzTraP2, band interpolation and Boltzmann transport, 4 runs (8 atoms, 5 bands): from 5 s (140 irreducible k-points) to 37 s (2,480 irreducible k-points) on 4 vCPUs (AMD EPYC), summing to 53 s.", "BoltzTraP2, band interpolation and Boltzmann transport (8 atoms, 5 bands, 6,816 irreducible k-points): 3.9 min on 32 vCPUs (AMD EPYC).", "Together these used 3.9 vCPU-hours."]}}